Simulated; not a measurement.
{"reaction": "SiMe3(NEt2) → SiMe3(NHEt) + C2H4", "what": "Loss of an alkene from NEt2 in (diethylamino)trimethylsilane, in the gas", "ligands": {"Me": "methyl", "NEt2": "diethylamido", "NHEt": "ethylamido"}, "about": "Each species is calculated as one uncharged molecule in vacuum, in its lowest form found, whatever its form in a real solid, liquid or vapour. Molecules are chosen to fill series, and some have never been made.", "series": ["Loss of an alkene from NEt2 in MMe3(NEt2), in the gas", "Loss of an alkene from X in SiMe3X, in the gas", "Loss of an alkene from NEt2 in Si(NEt2)Z3, in the gas"], "method": {"program": "The DFT code, in Gaussian basis sets, with all electrons and scalar relativity (X2C).", "structures": "Shapes, conformers and spins were searched with the learned potential OrbMol-v2. The lowest few of each spin were then relaxed in PBE0-D3(BJ), which also gave the harmonic vibrations. That used x2c-TZVPPall on C and H, and the energies' basis on other atoms.", "energies": "Single points on those structures, each with a search for lower electronic states, in x2c-TZVPPall (quadruple zeta from K on) with added diffuse functions, and with no counterpoise correction. Open shells are unrestricted, and so is a singlet where that lowers it. Each species has the spin that is lowest in ωB97M-V, which is the main method. ωB97M(2) is a double hybrid.", "CCSD(T)": "On restricted Hartree–Fock orbitals, in x2c-TZVPPall, plus MP2's change on going to x2c-QZVPPall with added diffuse functions. Hf to Hg instead have cc-pwCVTZ-PP and cc-pwCVQZ-PP, with core potentials. The valence is correlated, with any shells just under it, and the rest is frozen. It isn't extrapolated to a complete basis.", "thermal_terms": "An ideal gas at 1 bar, of rigid rotors with PBE0-D3(BJ)'s unscaled harmonic vibrations. The entropy of modes under about 100 cm⁻¹ is damped by Grimme's formula. Only one conformer counts, so entropies and free energies of floppy molecules are rough. All the methods share these terms, and the spin–orbit shift.", "charges_and_bond_orders": "Intrinsic charges and spin populations come from the DFT code's own form of intrinsic atomic orbitals, and bond orders are Wiberg–Mayer indices in similar orbitals.", "spin_orbit_coupling": "Only degenerate radicals' first-order lowering is counted, from their PBE0 orbitals, or for a free atom from the DFT code's built-in PBE atom."}, "check_against_measurements": "This kind of step is unchecked, as the check had no such case. On 16 measured enthalpies of reductive elimination (of H2, CH4, SiH4 or a halogen, mostly from groups 13 and 14), ωB97M-V is off by a mean of 11 kJ/mol (3.7%), and passes the marks that were set beforehand.", "check_of_the_search": "Of 139 random reactions that were searched again, with 2.5 times the effort and other random starts, 0 of 263 species and 2 of 32 saddles came out over 4 kJ/mol lower. The largest fall in a barrier was 41 kJ/mol (13%). The reaction enthalpies moved by a mean of 0.1 kJ/mol (0.04%). That leaves out 1 whose repeat hadn't ended.", "products_less_reactants": {"enthalpy_at_298_K_kJ_per_mol": {"ωB97M-V": 73.1, "PBE0-D3(BJ)": 85.6, "r²SCAN-D4": 76.0, "ωB97M(2)": 74.8, "CCSD(T)": 69.8}, "agreement": "The 5 values agree on its sign. They span 16 kJ/mol, or 22% of ωB97M-V's.", "its_parts_kJ_per_mol": {"ωB97M-V electronic energy": 84.1, "spin–orbit shift": 0.0, "PBE0-D3(BJ) zero-point energy": -14.9, "heating to 298 K": 3.9}, "PBE0-D3(BJ)_entropy_at_298_K_J_per_mol_K": 172, "ωB97M-V_Gibbs_energy_at_1_bar_kJ_per_mol": {"298 K": 22, "500 K": -14, "700 K": -50}, "D3(BJ)_dispersion's_part_of_PBE0's_value_kJ_per_mol": 15.8}, "barrier": {"path": "One step, in the reactant's spin, in which a hydrogen moves from the alkyl group's second carbon to the ligand's donor atom, whose bond to that group breaks. No other mechanism was searched, and one may be faster.", "search": "It's the lowest found in 32 tries with the learned potential OrbMol-v2, refined in PBE0-D3(BJ). Only the potential's own saddle, which lies close by, was followed downhill to both sides.", "check_against_measurements": "This kind of step is unchecked, as the check had no such case. A check on 9 measured activation energies (of β-hydride elimination from alkyls of B, Al and Ga, and of the decay of SiH4, Si2H6 and GeH4) missed its marks, as only 5 gave a saddle in PBE0. With ωB97M-V added for such saddles, 9 of the same cases give one, and ωB97M-V is off by a mean of 10 kJ/mol (6.3%), and most on Si2H6, whose saddle lies under its products. Its changes between like molecules are 83% off, and too few are clear for a verdict.", "from_the_separate_reactants_to_the_saddle_without_tunnelling": {"enthalpy_at_298_K_kJ_per_mol": {"ωB97M-V": 276.5, "PBE0-D3(BJ)": 272.1, "r²SCAN-D4": 267.4, "ωB97M(2)": 278.6, "CCSD(T)": 278.3}, "agreement": "The 5 values agree on its sign. They span 11 kJ/mol, or 4% of ωB97M-V's.", "its_parts_kJ_per_mol": {"ωB97M-V electronic energy": 291.6, "spin–orbit shift": 0.0, "PBE0-D3(BJ) zero-point energy": -14.5, "heating to 298 K": -0.6}, "PBE0-D3(BJ)_entropy_at_298_K_J_per_mol_K": -4, "ωB97M-V_Gibbs_energy_at_1_bar_kJ_per_mol": {"298 K": 278, "500 K": 278, "700 K": 278}, "D3(BJ)_dispersion's_part_of_PBE0's_value_kJ_per_mol": -3.4}, "saddle_in_PBE0-D3(BJ)": {"imaginary_wavenumber_cm⁻¹": 759, "breaking": [{"bond": "C–H", "length_Å": 1.764, "order": 0.26}, {"bond": "N–C", "length_Å": 1.581, "order": 0.82}], "forming": [{"bond": "N–H", "length_Å": 1.122, "order": 0.59}], "moving_hydrogen's_intrinsic_charge_e": 0.29, "centre's_intrinsic_charge_e": 1.26, "atoms_Å": "Si 0.000 0.000 0.000; C -0.893 -0.722 -1.470; H -0.349 -0.562 -2.403; H -1.890 -0.290 -1.576; H -1.012 -1.800 -1.338; C 1.738 -0.666 0.128; H 2.296 -0.566 -0.803; H 2.300 -0.163 0.917; H 1.697 -1.730 0.380; C -0.938 -0.299 1.578; H -0.430 0.138 2.438; H -1.040 -1.373 1.754; H -1.935 0.141 1.529; C 1.643 2.164 -2.077; C 0.250 2.391 -1.533; N 0.001 1.796 -0.211; C 0.641 2.622 0.975; C -0.536 3.334 1.526; H 1.777 2.734 -2.998; H 2.408 2.488 -1.370; H 1.821 1.113 -2.309; H 0.046 3.462 -1.420; H -0.494 1.999 -2.229; H 1.132 1.893 1.627; H 1.416 3.242 0.521; H -0.477 4.419 1.469; H -0.941 2.258 0.187; H -0.831 3.010 2.523"}}, "rates": {"method": "Transition-state theory for this one path, with no tunnelling or recrossing. It's capped where the step or its reverse would outrun the collisions of hard spheres 5 Å across. It's the forward rate alone, in the high-pressure limit, so a small molecule at a reactor's pressure can be far slower, and a surface far faster. The rates aren't checked against measurements, and an error of 10 kJ/mol changes one 8-fold at 300 °C. The methods share their entropies, whose error can be tenfold too, and isn't in the spread.", "200 °C": {"log10_of_the_rate_per_s": {"ωB97M-V": -17.7, "PBE0-D3(BJ)": -17.2, "r²SCAN-D4": -16.7, "ωB97M(2)": -17.9, "CCSD(T)": -17.9}, "spread_across_methods_in_powers_of_ten": 1.2, "in_ωB97M-V": {"set_by": "the saddle", "ΔH_kJ_per_mol": 277, "log10_of_the_prefactor_of_exp(−ΔH/RT)_per_s": 12.8}}, "300 °C": {"log10_of_the_rate_per_s": {"ωB97M-V": -12.3, "PBE0-D3(BJ)": -11.9, "r²SCAN-D4": -11.5, "ωB97M(2)": -12.5, "CCSD(T)": -12.4}, "spread_across_methods_in_powers_of_ten": 1.0, "in_ωB97M-V": {"set_by": "the saddle", "ΔH_kJ_per_mol": 277, "log10_of_the_prefactor_of_exp(−ΔH/RT)_per_s": 12.9}}, "400 °C": {"log10_of_the_rate_per_s": {"ωB97M-V": -8.5, "PBE0-D3(BJ)": -8.1, "r²SCAN-D4": -7.8, "ωB97M(2)": -8.6, "CCSD(T)": -8.6}, "spread_across_methods_in_powers_of_ten": 0.9, "in_ωB97M-V": {"set_by": "the saddle", "ΔH_kJ_per_mol": 276, "log10_of_the_prefactor_of_exp(−ΔH/RT)_per_s": 13.0}}}, "species": [{"species": "SiMe3(NEt2)", "name": "(diethylamino)trimethylsilane", "formula": "C7H19NSi", "spin": "singlet", "starts_relaxed": {"by the learned potential": 36, "by DFT, until clearly higher": 3}, "in_PBE0-D3(BJ)": {"bonds_to_the_centre": [{"ligand": "Me", "count": 3, "distances_Å": {"Si–C": 1.878}, "bond_order": 0.84, "relaxed_force_constant_N_per_m": 275, "ligand's_intrinsic_charge_e": -0.32}, {"ligand": "NEt2", "count": 1, "distances_Å": {"Si–N": 1.729}, "bond_order": 0.85, "relaxed_force_constant_N_per_m": 401, "ligand's_intrinsic_charge_e": -0.35}], "angles_degrees": {"C–Si–C": [108, 109, 110], "C–Si–N": [109, 112]}, "centre's_charge_e": {"intrinsic": 1.28, "Bader": 2.94}, "dipole_moment_D": 0.32, "highest_filled_level_eV": -5.93, "orbital_gap_eV": 5.69, "zero_point_energy_kJ_per_mol": 656.9, "entropy_at_298_K_J_per_mol_K": 484, "strongest_harmonic_infrared_bands_[cm⁻¹,km/mol]": [[852, 158], [862, 114], [1224, 86], [1270, 104], [3120, 133]], "atoms_Å": "Si 0.000 0.000 0.000; C -1.567 -0.393 -0.958; H -1.468 -0.116 -2.010; H -2.422 0.154 -0.552; H -1.801 -1.460 -0.919; C 1.383 -1.047 -0.708; H 1.594 -0.787 -1.748; H 2.304 -0.913 -0.137; H 1.117 -2.107 -0.684; C -0.265 -0.419 1.804; H 0.626 -0.212 2.400; H -0.492 -1.484 1.901; H -1.101 0.134 2.236; C 2.299 2.632 -1.448; C 0.838 2.213 -1.400; N 0.438 1.669 -0.117; C 0.115 2.653 0.892; C -1.288 3.236 0.775; H 2.551 3.064 -2.420; H 2.521 3.380 -0.684; H 2.948 1.773 -1.272; H 0.201 3.066 -1.668; H 0.658 1.465 -2.179; H 0.235 2.204 1.881; H 0.849 3.466 0.848; H -1.451 3.683 -0.207; H -2.042 2.458 0.915; H -1.456 4.010 1.528"}}, {"species": "SiMe3(NHEt)", "name": "(ethylamino)trimethylsilane", "formula": "C5H15NSi", "spin": "singlet", "starts_relaxed": {"by the learned potential": 32, "by DFT, until clearly higher": 3}, "in_PBE0-D3(BJ)": {"bonds_to_the_centre": [{"ligand": "Me", "count": 3, "distances_Å": {"Si–C": 1.877}, "bond_order": 0.84, "relaxed_force_constant_N_per_m": 275, "ligand's_intrinsic_charge_e": -0.33}, {"ligand": "NHEt", "count": 1, "distances_Å": {"Si–N": 1.725}, "bond_order": 0.87, "relaxed_force_constant_N_per_m": 394, "ligand's_intrinsic_charge_e": -0.36}], "angles_degrees": {"C–Si–C": [108, 110, 111], "C–Si–N": [106, 110, 112]}, "centre's_charge_e": {"intrinsic": 1.3, "Bader": 2.94}, "dipole_moment_D": 0.5, "highest_filled_level_eV": -6.35, "orbital_gap_eV": 6.1, "zero_point_energy_kJ_per_mol": 507.8, "entropy_at_298_K_J_per_mol_K": 438, "strongest_harmonic_infrared_bands_[cm⁻¹,km/mol]": [[853, 180], [878, 118], [1173, 118], [1270, 95], [3124, 82]], "atoms_Å": "Si 0.000 0.000 0.000; C 1.296 -0.694 -1.168; H 0.897 -1.524 -1.757; H 1.653 0.072 -1.860; H 2.160 -1.071 -0.614; C -1.419 0.726 -0.977; H -1.081 1.541 -1.623; H -2.195 1.116 -0.315; H -1.874 -0.033 -1.617; C -0.590 -1.403 1.091; H -1.394 -1.070 1.751; H 0.218 -1.786 1.718; H -0.962 -2.237 0.491; C 3.049 1.744 1.240; C 1.774 1.174 1.844; N 0.617 1.276 0.983; H 3.301 1.230 0.311; H 3.891 1.646 1.930; H 2.925 2.805 1.012; H 1.929 0.116 2.082; H 1.578 1.664 2.805; H 0.376 2.224 0.743"}}, {"species": "C2H4", "name": "ethylene", "formula": "C2H4", "smiles": "C=C", "spin": "singlet"}], "run_times": ["search over shapes, conformers and spins, with the learned potential OrbMol-v2, 3 runs (6 to 28 atoms): 14 to 63 s each on 4 vCPUs (AMD EPYC, Intel Xeon).", "PBE0-D3(BJ) relaxations and vibrations, in the DFT code, 2 runs (22 to 28 atoms): 69 to 122 s each on 8 vCPUs (AMD EPYC).", "single points in four functionals, with PBE0's charges and bond orders, in the DFT code, 3 runs (22 to 28 atoms): 57 to 122 s each on 8 vCPUs (AMD EPYC).", "PBE0-D3(BJ) relaxations and vibrations, in the DFT code (6 atoms): 10 s on 4 vCPUs (AMD EPYC).", "single points in four functionals, with PBE0's charges and bond orders, in the DFT code (6 atoms): 17 s on 4 vCPUs (AMD EPYC).", "CCSD(T) in a triple-zeta basis, and MP2 in a quadruple-zeta one, in the DFT code, 2 runs (28 atoms): 23 to 28 s each on one H200.", "CCSD(T) in a triple-zeta basis, and MP2 in a quadruple-zeta one, in the DFT code (22 atoms): 229 s on 16 vCPUs (AMD EPYC).", "CCSD(T) in a triple-zeta basis, and MP2 in a quadruple-zeta one, in the DFT code (6 atoms): 5 s on 4 vCPUs (AMD EPYC).", "search for the saddle point, with the learned potential OrbMol-v2 (28 atoms): 494 s on 4 vCPUs (AMD EPYC).", "PBE0-D3(BJ) saddle search and vibrations, in the DFT code (28 atoms): 94 s on 8 vCPUs (AMD EPYC)."]}